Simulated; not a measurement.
{"title": "A matched pair for the selective deposition of HfO₂: Hf(NO₃)₄, with no inhibitor, on oxidised Ru and on SiO₂", "precursor": "Hf(NO₃)₄ [tetrakis(nitrato)hafnium]", "series": ["Selective deposition: Hf(NO₃)₄ [tetrakis(nitrato)hafnium], with no inhibitor, on two surfaces. The first is each member in turn, and the second is amorphous SiO₂ with 4.1 OH per nm²", "Selective deposition: each precursor, with no inhibitor, on two surfaces. The first is a disordered RuO₂ layer on Ru(0001), with 3.8 OH per nm² (a model of ruthenium's native oxide), and the second is amorphous SiO₂ with 4.1 OH per nm²"], "method": "Plane-wave PAW DFT, on periodic slabs. Learned potentials quenched any glass and proposed the poses and paths, and r²SCAN+rVV10 refined the lowest, so it gives the structures, bond lengths and charges. The other functionals' energies are single points on those structures, with hybrids only where the slab has a gap. A lower pose or path may exist, and only a few sorts of first reaction were searched.", "known_errors": "Such calculations failed our test of whether they predict a measured selectivity. A kinetic rule, which we fixed beforehand, turned their energies into a call of growth on one surface, on the other, or with no selectivity. It was right for 22 of 50 published cases (44%), where always saying “no selectivity” is right for 25. Of the 25 selective cases it got 6 and had 3 backwards, and it called 9 of the other 25 selective. Where all the functionals agreed it was right for 19 of 38. On 24 further cases it got 11, as does that same guess. This tests the slabs, the energies and that rule together, and says nothing of any one energy's accuracy. The simpler comparisons of rates that are given here weren't tested themselves, and neither they nor the methods' agreement should be read as a forecast of whether or where a film grows. Each surface is one small, ideal patch, which is taken to stay as it is. A rate is that of the most reactive site that was found, however scarce, so a face with few such sites can seem as reactive as one with many. Steps, grain boundaries, dirt, later reactions, the precursor's decomposition in the gas and the growth of nuclei are left out, so a ratio of first steps' rates isn't a film's selectivity. This method's transition states missed our check against measurements: r²SCAN+rVV10 put 18 of 19, mostly of small molecules on silicon and metals, lower against the gas than experiments do, and was off by 0.38 eV on average (76% of their mean size, or 3.7 decades in a rate at 250 °C), and rev-vdW-DF2 by 0.30 eV (59%). A second check judged r²SCAN+rVV10's mean errors by pass marks that we fixed beforehand. Its measurements are mostly of small molecules, and its desorptions mostly of weakly bound ones, near 200 K. The 55 free-energy barriers to desorption from metals were 22% off, mostly too high, which passes, but is no better than guessing one value for all (rev-vdW-DF2 was 30% off, mostly too low, and misses). Without Au and Ag r²SCAN+rVV10's error is 32%, which would miss. The 31 on bare oxides and graphite were 18% off, which passes (rev-vdW-DF2 was 29% off, and misses). The 20 prefactors of desorption were 1.5 decades off, mostly too high, which only just passes, but is no better than guessing one value for all. The 16 free-energy barriers to a first reaction on metals were 26% off, mostly too low, which misses (rev-vdW-DF2 was 26% off, mostly too low, and misses). The 14 free-energy barriers to a layer's decomposition on metals were 51% off, mostly too high, which misses, and is no better than guessing one value for all (rev-vdW-DF2 was 50% off, and misses). The worst was four times too high, in a perfect layer that left its fragments no free site, and 3 more layers gave no value. The 10 chances that a precursor reacts at a collision were 4.2 decades off, too high in 8, which misses, and is no better than guessing one value for all (rev-vdW-DF2 was 4.0 decades off, too high in 8, and misses). About half of those references are our estimates from the dose that saturates a face, whereas the calculation is for its best site. The 12 chances that H₂ or CH₄ reacts at a collision with a metal were 1.6 decades off, too high in 12, which passes (rev-vdW-DF2 was 1.0 decades off, too high in 10, and passes). The 43 full layers' densities were 27% off, which misses. On metals the outcome was right for 42 of 43 molecules that react on heating, and 18 of 27 that leave whole, which misses. Another 5 of its slowest cases hadn't ended. No rate was checked for a precursor of Mo, Ru or Hf, on a native oxide, or for any precursor on a layer. The SiO₂ slab isn't in its lowest form. The values here count from the slab as it was prepared, unless they say otherwise.", "definitions": "Energies are electronic ones, in eV, with no zero-point term. A binding energy, a top and a reaction energy count from the surface and the molecule apart, and are negative where they lie lower. A reaction's top is its highest saddle, or what stands in for one, and its products may lie higher still. Its barrier is that top above the whole molecule's bound state, as it's given. No barrier was searched between that state and the gas or a path's start, so the desorption barrier is taken as the binding's size. A reaction's values are those of the site where its path was followed, and its product may lie lower at another. A table of the fastest reaction's rates takes each method's own fastest at each temperature. A star marks what is bound to the surface, and ·H a molecule or ligand that has taken up a hydrogen.", "rates": {"about": "Rates are by transition-state theory, from each named method's energies on r²SCAN+rVV10's structures, with a value for each temperature. The spread is the range of the methods' logarithms. rev-vdW-DF2 and optB88-vdW are close kin, so their agreement shows little. Gases are ideal, with their translation, rigid rotation, symmetry number and spin. Calculated vibrations are r²SCAN+rVV10's harmonic ones, of the whole molecule and of the surface's light atoms that it engages. A small imaginary one counts as real, and any under 50 cm⁻¹ is raised to that. Every site is taken to cover 0.2 nm², to match the calculated one, to ignore its neighbours and to trap each molecule that strikes it while it's empty. Desorption follows from that by detailed balance. “At once” marks a constant over kT/h, about 10¹³ s⁻¹, where this theory fails and no spread is given. A reaction's rate is how fast an unreacted site is converted for good, if that were its only reaction. A product can fall back until its by-product leaves, or until a further step uses it up, which is assumed to take a second. Only the time that a site spends unreacted is counted, so a rate can exceed that step's. The rate includes the wait for a molecule, so it can't exceed the collisions, and methods that all reach that limit may still differ on the barrier. Tunnelling, other conformers and a weakly bound molecule's free gliding are left out, so the spread isn't the whole error. These are single steps on an ideal face, and not rates of growth.", "celsius": [150, 250, 350]}, "surfaces": {"oxidised Ru": {"is": "a disordered RuO₂ layer on Ru(0001), with 3.8 OH per nm² (a model of ruthenium's native oxide)", "note": "This is one patch of 1.6 nm², whose sites differ from each other and from other patches', and it has many forms of much the same energy. Its thickness and oxygen content were set, and not calculated. In r²SCAN+rVV10 some of its Ru have weak moments, which weren't checked against a measurement.", "work_function_eV": {"r²SCAN+rVV10": 5.54}}, "SiO₂": {"is": "amorphous SiO₂ with 4.1 OH per nm²", "note": "This is one patch of 1.5 nm² of one glass, whose sites differ from each other and from other patches'. It has strained small rings, and hollows about 5 Å deep.", "slab's_band_edges_from_the_vacuum_eV": {"r²SCAN+rVV10": {"highest_filled": -8.15, "lowest_empty": -1.93}, "HSE06-D3(BJ)": {"highest_filled": -9.09, "lowest_empty": -1.75}}}}, "precursor_on_the_clean_surfaces": {"SiO₂": {"cell": "1.45 nm², 101 atoms before the gas, 1×1 k-points and 540 eV", "whole_molecule": {"held_by": "1 bond between its Hf and the face's O and 2 hydrogen bonds between its O and the face's H", "shortest_distances_Å": {"its Hf to the face's O": 2.3, "its O to the face's H": 1.88}, "its_most_stretched_bond": "Hf–O, by 8%", "bader_charge_of_the_bound_molecule_e": -0.08, "binding_energy_eV": {"r²SCAN+rVV10": -1.58, "rev-vdW-DF2": -1.32, "optB88-vdW": -1.7, "HSE06-D3(BJ)": -1.44, "ωB97M-V": -1.6, "spread": "0.38 eV (24%)"}, "vibrations": "calculated", "desorption": {"log10_prefactor_per_second_at_250_C": 20.7, "log10_rate_constant_per_second": {"r²SCAN+rVV10": [8.7], "rev-vdW-DF2": [6.2, 9.0, 10.8], "optB88-vdW": [1.6, 5.3, 7.7], "HSE06-D3(BJ)": [4.7, 7.8, 9.8], "ωB97M-V": [2.8, 6.3, 8.6]}}}, "fastest_reaction_by_r²SCAN+rVV10_at_250_C": {"equation": "O–H* + Hf(NO₃)₄ → O–Hf(NO₃)₃* + HNO₃", "sort": "exchange of its NO₃ with the face's O–H", "lengths_at_its_top_Å": {"O–H, parting": 0.97, "H–O, forming": 2.13, "Hf–O, forming": 2.3}, "reaction_energy_with_the_by_product_in_the_gas_eV": {"r²SCAN+rVV10": -0.33, "rev-vdW-DF2": -0.19, "optB88-vdW": -0.35, "HSE06-D3(BJ)": -0.32, "ωB97M-V": -0.33, "spread": "0.16 eV (48%)"}, "the_same_with_the_product_settled_to_a_lower_form_which_the_rates_do_not_use_eV": {"r²SCAN+rVV10": -0.5, "rev-vdW-DF2": -0.39, "optB88-vdW": -0.57, "HSE06-D3(BJ)": -0.51, "ωB97M-V": -0.5, "spread": "0.18 eV (36%)"}, "desorption_barrier_of_the_by_product_eV": {"r²SCAN+rVV10": 0.69, "rev-vdW-DF2": 0.54, "optB88-vdW": 0.64, "HSE06-D3(BJ)": 0.54, "ωB97M-V": 0.65, "spread": "0.15 eV (22%)"}, "vibrations": "calculated", "log10_prefactor_per_second_at_250_C": 14.6}}}, "comparison": {"about": "These are calculated steps on ideal slabs, and no forecast of whether or where a film grows, even where the methods agree. A rule that we built on such steps called 22 of 50 published cases of selective deposition rightly (44%), where always saying “no selectivity” gets 25. What follows comes from the same states as the rates above. The precursor's uptake is how often an empty site gains it for at least a second. Where the bound molecule stays that long, every collision is assumed to count, less any that a calculated saddle before that state turns back. Otherwise it's the collisions times the chance of its likeliest reaction that leaves its central atom there. It has a range where a product can fall back or carry that atom off, or where the whole molecule, if it ignored its neighbours, would fill most sites but leaves within a second, as the further step that uses that state up takes a second or no time. Where r²SCAN+rVV10 has a by-product leave within that second, its calculated exit is the further step, and gives no range.", "log10_of_the_precursor's_uptake_on_oxidised Ru_over_that_on_SiO₂": {"r²SCAN+rVV10": ["0.0 to 1.8", "-5.9 to 2.6", "-7.2 to 3.1"], "rev-vdW-DF2": ["-7.1 to 4.0", "-8.4 to 3.0", "-9.2 to 2.4"], "optB88-vdW": ["-7.4 to 1.5", "-7.5 to 2.4", "-8.5 to 2.7"], "spread": [7.4, 2.0]}, "at_250_C": "By r²SCAN+rVV10, on oxidised Ru the precursor is taken up by reacting (Hf(NO₃)₄ → Hf(NO₃)₃* + NO₃*), at about 10^-4 s⁻¹, or at about 10^4 s⁻¹ if the whole molecule, which fills most sites but leaves within a second, is used up at once. On oxidised Ru that uptake is an empty site's, but most sites hold the whole molecule, and so react at about 10^-7 s⁻¹. On SiO₂ the precursor is taken up by reacting (O–H* + Hf(NO₃)₄ → O–Hf(NO₃)₃* + HNO₃), at about 10^1 s⁻¹. Its calculated uptake is left undecided between the two by all 3 methods."}, "run_times": {"about": "Measured hours of all the calculations that this pair draws on, most of which other records share. A card is a GPU.", "programs": ["dft", "dft", "PET-MAD-S 1.6.0", "PET-OMat-S 1.0.0", "dft-python", "dft-python", "simple-dftd3 1.7"], "r²SCAN+rVV10": {"core_hours": 3093.29, "card_hours": 0.6}, "rev-vdW-DF2": {"core_hours": 47.3}, "optB88-vdW": {"core_hours": 49.62}, "HSE06-D3(BJ)": {"core_hours": 1.03, "card_hours": 0.04}, "ωB97M-V": {"core_hours": 9.36, "card_hours": 0.1}, "searches, and other runs": {"core_hours": 672.0, "card_hours": 0.09}}}